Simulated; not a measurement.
{"formula": "Sr3Au2In3", "space_group": "Cmcm", "property": "optical response and colour of a metal", "method": {"name": "r²SCAN", "program": "dft", "known_error": "In our tests on 21 metals, its reflectance near 633 nm missed the measured one by 4 percentage points in the median, but by 19 to 28 in copper, TiN and AuAl₂, and in an earlier test by 38 in VN."}, "notes": ["The spectrum is that of independent particles, without local fields or spin–orbit coupling. The free electrons' damping isn't calculated, but taken as 0.1 eV. The transitions between bands are smeared by 0.1 eV, and their lifetimes, which would smooth peaks and dips, are left out.", "A reflectance is a flat surface's at normal incidence, and the colour is that of its mirror reflection in daylight. They and ε are means over polarisations. The film is free-standing and has that mean ε, and the sunlight is AM1.5G. The sphere is far smaller than the wavelength, and a value for a range is a mean over photon energy. The dip is the lowest clear local minimum from 390 to 750 nm, and its place is only rough.", "r²SCAN puts the filled d bands of Au too high, so any transitions from them begin too low, in a true metal by some tenths of an eV.", "The lowest plasmon is taken as the first energy at which ε₁ rises through zero with an ε₂ under 2, or under 5 if that zero is sharp. The strongest peak of energy loss can lie far higher. Over 8 eV ε₁ often grazes zero, so the plasmon can be many eV wide, and another zero could have counted. Its energy hasn't been tested against measurement."], "values": {"unscreened_plasma_energy_of_free_electrons_eV": 2.99, "least_unscreened_plasma_energy_over_polarisations_eV": 2.14, "polarisation_of_plasmon_and_onset": "along a", "lowest_plasmon_eV": 10.2, "interband_onset_eV": null, "reflectance_percent": {"450 nm": 47, "550 nm": 54, "633 nm": 57, "650 nm": 57}, "permittivity_at_633_nm": {"ε1": -5.0, "ε2": 15}, "dip_in_reflectance": {"wavelength_nm": 410, "reflectance_percent": 44}, "interband_ε2": {"0.5 eV": 73, "0.75 eV": 46, "1 eV": 29, "1.25 eV": 18, "1.5 eV": 15, "2 eV": 15, "3 eV": 8.4, "5 eV": 4.9}, "plasmonic_quality_−ε1/ε2_at_633_nm": 0.33, "colour_CIELAB": {"L*": 79, "a*": -2, "b*": 7, "C*": 7}, "sunlight_absorbed_by_an_opaque_piece_percent": 41, "daylight_through_a_10_nm_film_percent": 33, "width_of_hyperbolic_range_eV": 0.0, "absorption_of_a_small_sphere_in_water_um2_per_um3": {"400 to 700 nm": 25, "700 to 1350 nm": 7.3}, "mean_interband_ε2_from_800_to_2500_nm": 33}, "structure": {"cell": {"a": 4.868, "b": 11.341, "c": 16.677}, "sites": [["Sr", "4c", 0, 0.1366, 0.25], ["Sr", "8f", 0, 0.4215, 0.1086], ["Au", "8f", 0, 0.2894, 0.6058], ["In", "4c", 0, 0.8399, 0.25], ["In", "8f", 0, 0.133, 0.0367]], "relaxed_in": "r²SCAN", "starting_structure": "a calculated one from the Alexandria database"}, "ground_state": {"method": "r²SCAN", "program": "dft", "energy_above_hull_meV_per_atom": 52, "magnetic_order": "none"}, "notes_on_the_results": {"notes": ["The free electrons' plasma energy is 2.99 eV (3.6 along a, 2.1 along b and 3.0 along c). The plasmon is given for light polarised along a, where the crystal conducts best. That polarisation's ε₁ first rises through zero at 4.57 eV, but with an ε₂ of 4.1 that is too damped to count as a plasmon. With such a loss a zero counts only if its width is under a fifth of its energy, and this one's width is 1.76 eV. The lowest zero that is sharp, or has little loss, is the plasmon at 10.20 eV.", "Up to 8 eV, the mean ε₂ of the transitions between bands has a local peak of 4.9 at 5.0 eV. For light polarised along a, the ε₂ of the transitions between bands is already over 1 at 0.3 eV, the lowest energy that is looked at, so no onset is given. A clear window, in which it stays under 1 just above the plasmon, is looked for only where the plasmon lies under 5 eV.", "At 633 nm, depending on the polarisation, it reflects 53% along a, 59% along b and 60% along c, a contrast of 7 points.", "Between 0.5 and 5 eV, a small sphere of it in water absorbs with its most prominent peak at 4.33 eV, where its cross-section for each volume is 100 μm² per μm³ and ε is −2.3 + 3.3i for the polarisation that absorbs most. The sphere's plasmon needs ε₁ near −3.5 and a small ε₂.", "From 0.38 eV to 0.70 eV, ε₁ is negative for one polarisation and positive for another, and that is the widest of several such stretches. But to count as hyperbolic it has to be larger in size than ε₂ in both, and no such range is 0.05 eV wide. Within that stretch it comes nearest at 0.56 eV, where ε is −45 + 71i along a, 9.4 + 59i along b and −41 + 84i along c."]}, "run_times": {"this_property": ["r²SCAN single point with independent-particle optics (16 atoms, 160 k-points, 40-point k-mesh for the optics, 265 bands, k·p interpolation between the k-points): 72 s on 16 vCPUs (Intel Xeon)."]}}